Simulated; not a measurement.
{"formula": "PdSn", "space_group": "Pnma", "property": "Seebeck coefficient against doping and temperature", "of": {"carriers": "electrons"}, "method": {"name": "Boltzmann equation at a constant relaxation time, on r²SCAN's bands with spin–orbit coupling", "program": "The DFT code and BoltzTraP2 26.3.1", "known_error": "In our tests on six undoped semimetals at 300 K, it had the wrong sign in four, and missed the measured coefficients by 9 to 177 μV/K. In later tests with the DFT code on ScAs and WSi₂, whose bands overlap by over 1 eV, it had the right signs, and missed their small coefficients by up to 7 μV/K. Our only test on a doped crystal whose bands overlap by over 0.1 eV in r²SCAN was Cu₃SbSe₄, which is really a semiconductor, and there it missed measured coefficients by up to 340 μV/K."}, "notes": ["Each mass is that of one parabolic band with as many electrons and the same conductivity or Seebeck coefficient. Those are of the electrons alone, and count the undoped crystal's own among them.", "The values without an axis are for grains of all orientations side by side.", "While one sign of carrier conducts, the coefficient depends on how the relaxation time changes with energy, and not on its length. The second set of values has scattering in proportion to the density of states, which in doped crystals missed measurements by more, nearly always falling short, and sometimes had the wrong sign. Among undoped semimetals it had the measured sign in CoSi, NbP, NbAs, TaAs and ScAs, but on r²SCAN's bands not in Fe₂VAl.", "Doping only moves the Fermi level in the static crystal's bands, which is crude at 10²¹ per cm³. Phonon drag and polarons are left out, and whether the crystal can be so doped or so heated isn't calculated."], "caution": "Some of these results are doubtful; see the notes after them.", "values": {"seebeck_coefficient_microvolt_per_K": null}, "structure": {"cell": {"a": 6.095, "b": 3.945, "c": 6.478}, "sites": [["Pd", "4c", 0.009, 0.25, 0.1924], ["Sn", "4c", 0.1927, 0.25, 0.5916]], "relaxed_in": "r²SCAN", "starting_structure": "a measured one from the Crystallography Open Database"}, "ground_state": {"method": "r²SCAN", "program": "dft", "energy_above_hull_meV_per_atom": 0, "magnetic_order": "none"}, "notes_on_the_results": {"notes": ["The interpolation misses further points by about 19 meV and puts a band edge 48 meV beyond every calculated level, which is more than our check allows. So the figures are only a guide, and aren't counted as this crystal's values.", "The undoped crystal's own electrons and holes change the coefficient by 10 μV/K or more up to 10²¹ per cm³ at 300 K, up to 10²¹ at 600 K and up to 10²¹ at 900 K, and the second set's often at heavier doping and lower temperature too. Those values hang on the overlap, and on giving electrons and holes the same relaxation time.", "The bands have an overlap of 2.15 eV, against an overlap of 2.16 eV without spin–orbit coupling. A narrow gap or an overlap can change much with the method, and these results with it.", "Within 0.3 eV of their bottom, the conduction bands have minima at a point near k = (0, 0.44, 0.15) (2 valleys). Here k is in the reciprocal axes of the conventional cell. Valleys with a barrier of under 15 meV between them count as one.", "BoltzTraP2 interpolated the bands from 815 k-points that symmetry leaves distinct, and misses further points in and around the overlap by about 19 meV.", "If the real crystal has a gap, even HSE06 may leave it too narrow or closed, since the structure was relaxed without one, which can move the bonds that set it.", "The undoped values hang on the overlap, and the coefficient above all on the assumption that electrons and holes have the same relaxation time.", "The highest power factor is sought among the dopings of 10¹⁷ to 10²¹ per cm³ that give the coefficient the carriers' own sign, and leave the Fermi level within 0.5 eV of the overlap. At 300, 600 and 900 K its coefficient is under 100 μV/K in size, so the carriers' own conduction of heat would leave a poor thermoelectric.", "The remaining notes are on the crystal's structure and ground state.", "Learned potentials relaxed some other structures of this formula and put them higher, and DFT didn't calculate them, so one may still be lower."]}, "run_times": {"this_property": ["r²SCAN+SOC single point with band energies, 4 runs (8 atoms, 350 k-points): from 37 s (bands at 54 k-points) to 94 s (bands at 284 k-points) on 16 vCPUs (AMD EPYC), summing to 4.9 min.", "BoltzTraP2, band interpolation and Boltzmann transport (8 atoms, 11 bands, 815 irreducible k-points): 29 s on 4 vCPUs (Intel Xeon).", "BoltzTraP2, band interpolation and search for valleys (8 atoms, 11 bands, 815 irreducible k-points): 22 s on 4 vCPUs (Intel Xeon).", "Together these used 82 vCPU-minutes."]}}